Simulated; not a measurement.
{"formula": "Sc3GaO6", "space_group": "R-3", "property": "point defect", "of": {"defect": "Ga vacancy", "site": ["Ga", "3b", 0, 0, 0.5]}, "method": {"name": "r²SCAN supercell at one k-point, searched from several starting structures in PBEsol, corrected for its size, and set against HSE06's band edges", "program": "VASP 6.6.1, with our DFT code for the band edges and the permittivity, and pydefect 0.10.1 for the correction", "known_error": "This sort of defect wasn't checked systematically, but donors' levels deeper than 0.1 eV were 0.4 eV from measured ones on average, and anion vacancies' 0.6 eV, and localised holes were up to 0.8 eV too deep; formation energies were 0.5 eV off for Schottky and Frenkel pairs, nearly all in halides, and a like calculation of neutral oxygen vacancies was 0.8 eV off."}, "notes": ["At a charge of −1 or above, the vacancy's holes can bond the anions around it in many ways. So further starting structures brought those anions together, or moved one towards the empty site. The most promising new structures, if any, were also relaxed in r²SCAN, and count where it finds them clearly lower. A still lower one isn't ruled out.", "The remaining notes are on the crystal's structure and ground state.", "The gap in r²SCAN is typically 20 to 30% too narrow, by our tests."], "caution": "Some of these results are doubtful; see the notes after them.", "structure": {"cell": {"a": 8.773, "c": 10.228}, "sites": [["Sc", "18f", 0.0421, 0.2673, 0.2057], ["Ga", "3a", 0, 0, 0], ["Ga", "3b", 0, 0, 0.5], ["O", "18f", 0.0253, 0.2077, 0.4006], ["O", "18f", 0.0272, 0.1867, 0.8791]], "relaxed_in": "r²SCAN", "starting_structure": "a calculated one from the Alexandria database"}, "values": {"host_band_gap_eV": 6.26, "stable_charges": null, "transition_levels": [{"charges": "-1/-2", "above_valence_band_eV": null, "below_conduction_band_eV": null}, {"charges": "-2/-3", "above_valence_band_eV": 1.88, "below_conduction_band_eV": 4.38, "kind": "hole localised at the defect"}], "formation_energy_with_fermi_level_at_valence_band_top_eV": {"+2": 4.23, "+1": 5.05, "0": 6.49, "-1": null, "-2": 9.4, "-3": 11.28}, "formation_energy_with_fermi_level_in_mid_gap_eV": 1.89, "growth_for_these_energies": {"favours_the_defect": "most", "chemical_potentials_from_elements_at_0_K_eV": {"Ga": -3.57}, "in_equilibrium_with": ["the phases into which the crystal would decompose, in its place", "O₂ gas at 1000 K and 1 bar", "solid Sc₂O₃ from the Materials Project", "solid ScGaO₃ from the Materials Project"]}, "opposite_growth": {"chemical_potentials_from_elements_at_0_K_eV": {"Ga": -0.17}, "in_equilibrium_with": ["the phases into which the crystal would decompose, in its place", "solid Sc₂O₃ from the Materials Project", "solid ScGaO₃ from the Materials Project", "solid GaO from our own calculations"], "adds_to_formation_energy_eV": 3.4}, "unpaired_electrons": {"-2": 1, "-3": 0}, "capture_of_a_carrier": {"charge_before": -2, "captures": "electron", "zero_phonon_line_eV": 4.38, "relaxation_energy_eV": 1.02, "mean_phonon_energy_meV": 60, "huang_rhys_factor": 16.9, "classical_barrier_to_nonradiative_capture_eV": 2.76, "emission_peak_if_radiative_eV": 3.36, "emission_width_at_300_K_eV": 0.64}}, "ground_state": {"method": "r²SCAN", "program": "our DFT code", "energy_above_hull_meV_per_atom": 11, "magnetic_order": "none"}, "notes_on_the_results": {"notes": ["Charges from +3 to −3 were calculated, in a supercell of 80 atoms whose images lie 10.2 Å apart. There, at one mean-value k-point, away from Γ, VASP relaxed 52 defect structures with PBEsol, and then, with r²SCAN, the best at each charge that the defect held. A relaxation stops, often at its first step in the second functional, once it is predicted to gain under 4 meV more in the first or 8 meV in the second, and that gain is counted. One that runs out of steps may have up to 50 meV left. The size correction (after Kumagai and Oba) uses a static permittivity of 12.9 to 14.4 by axis. Of two sites it is on the one that is lowest at a charge of −3, by 0.11 eV in PBEsol. Its other charges were started only there, and on another site its levels may differ.", "Aligned by the mean electrostatic potential, HSE06's valence-band top lies 0.72 eV below r²SCAN's, and its conduction-band bottom 0.58 eV above r²SCAN's, whose gap is 4.96 eV with the supercell's settings. Unless it is said below, a deep level stays put while those edges move, so its depth changes by that edge's shift.", "The level (−1/−2) isn't given: a further hole may well be held like the one before it, but this method can't show how deeply. At the level (−2/−3) the hole is localised on a single O (one with 3 Sc neighbours). Its energy is taken from the orbital that it empties, in the distorted cell with that orbital filled, since r²SCAN would spread it out, and moves with the valence-band top from r²SCAN to HSE06.", "At a charge of −3, its 6 nearest O (at first 2.00 Å away) move about 0.25 Å outwards. At a charge of 0, with one unpaired electron and 86% of the atoms' spin on two O, one O atom nearby moves 1.2 Å, and then has 1 O at 1.36 Å. At a charge of +1, one O atom nearby moves 1.7 Å, and then has 2 O at 1.46 Å. At a charge of +2, with one unpaired electron and 82% of the atoms' spin on four O, one O atom nearby moves 1.7 Å, and then has 2 O at 1.39 Å. At a charge of −2 the defect has the localised hole. 71% of its orbital is on one O. The O's 3 bonds to Sc, of 1.95 to 2.08 Å, lengthen by between 0.11 and 0.15 Å.", "These energies put the crystal 11 meV per atom above its competing phases of other formulas, which is within the functional's error, so it is taken as level with them, which narrows the chemical potentials' range or fixes them.", "At a charge of −2 the defect can capture an electron from the conduction-band bottom, which frees 4.38 eV. The atoms then move, by 1.6 amu^½ Å in mass-weighted distance, and give 1.02 eV to phonons, so the emission peaks at 3.36 eV. Of that relaxation, 0.28 eV is the correction for the cell's size, mostly for the ions' polarisation beyond it. The motion and its forces are only those within the cell. By the forces that set off that motion, the phonons' mean energy is 60 meV, and so the Huang–Rhys factor is 17. That makes the band 0.58 eV wide at half its height in the cold, and 0.64 eV at 300 K. The two states' parabolas cross 2.8 eV up, which is the classical barrier to capture without light. Any error in HSE06's gap passes into these energies. Stiff modes rule the phonons' mean energy, so the Huang–Rhys factor is a lower bound. The electron is taken from its band's edge, though by this method it first traps itself in this crystal, by perhaps 0.24 eV, which would lower the zero-phonon line by as much. In our tests in GaN, this method's emission peaks were 0.15 to 0.9 eV too low.", "These further numbers aren't settled. States at a charge of +3 and −1 aren't counted, since this method can't put a further, loosely held hole on the same footing as the trapped first one. If they are counted, then by r²SCAN's own states, at +3, +2, +1, 0, −1, −2 and −3, without the trapped one, (+3/+2) lies 0.04 eV above the valence-band top, the metastable (−1/−2) lies 1.37 eV above the valence-band top and (0/−3) lies 1.60 eV above the valence-band top.", "With the Fermi level at the valence-band top, Sc on Ga's site and a distant vacancy of Sc together cost 1.4 eV less, so there this vacancy may turn into such a pair. By this method a hole also traps itself in the perfect crystal, by 0.46 eV, so no more than the rest of its depth binds it to the defect. Whether a charge more positive than −1 is stable isn't known, since that turns on an energy that this method can't give.", "These numbers aren't settled, and are only for information. The charges that came out stable are +2, +1, 0, −2 and −3. With the Fermi level at the valence-band top, the formation energy came out at 9.15 eV or less at a charge of −1. A bound isn't a run's energy, but that of the next charge with a weakly bound carrier added. Counted from the valence-band top, the runs put the level (+2/+1) at 0.82 eV, the level (+1/0) at 1.43 eV and the level (0/−2) at 1.46 eV.", "O₂ is taken as no richer than at 1000 K and 1 bar, and all else is at 0 K. With the Fermi level less than 2.50 eV below the conduction-band bottom its energy is below zero, so it would form until it had pushed the Fermi level back.", "The size correction reaches 1.9 eV, so the energy at a charge of −3 is less sure. Only the nearest neighbours are listed, so longer bonds may be left out. HSE06 often makes so wide a gap too narrow, by a few tenths of an eV or, in the widest, by over 2 eV, so levels may lie further from one edge or both than is given, and one just inside the true gap may be missed. The edges' error also passes into the formation energies of charged states, and of those with a shallow or localised carrier.", "The remaining notes are on the crystal's structure and ground state.", "Learned potentials relaxed some other structures of this formula and put them higher, and DFT didn't calculate them, so one may still be lower."]}, "run_times": {"this_property": ["Our DFT code, r²SCAN single point (20 atoms, 54 k-points): 9 s on 4 vCPUs (Intel Xeon Platinum 8259CL).", "Our DFT code, HSE06 single point with band energies (20 atoms, 3×3×3 k-mesh, bands at 4 k-points): 95 s on 16 vCPUs (Intel Xeon).", "Our DFT code, r²SCAN single point with band energies (20 atoms, 81 k-points, bands at 4 k-points): 8 s on 4 vCPUs (Intel Xeon 6975P-C).", "Our DFT code, r²SCAN DFPT Γ-point phonons, permittivity and Born charges with their ground state (20 atoms, 54 k-points, further k-points of its own for the field's response): 75 s on 4 vCPUs (AMD EPYC 9R45).", "pydefect, finite-size charge corrections, 62 runs: 2 to 3 s each on 4 vCPUs, summing to 2.5 min.", "Its runs, timed or not, include those on the perfect crystal, and any on an element, but not those behind its hull of competing phases."]}}